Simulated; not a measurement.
{"formula": "Ni2SnSb", "space_group": "Pmmn", "property": "relaxed structure and formation energy", "method": {"name": "r²SCAN", "program": "dft", "known_error": "On compounds other than oxides and halides in our tests, it missed measured formation enthalpies by 0.06 eV per atom and volumes by 1.6% on average. Its competing phases and elements may have used any of our builds. Put on one zero, their energies agreed within 0.13 meV per atom in nine of ten, but about one magnetic run in fifty ended in another state."}, "notes": ["A learned potential took the relaxation's first steps, and DFT finished it. No distortion of lower symmetry was looked for, except any that an order of spins or orbitals brings, so the crystal may be unstable against one.", "The values with spin–orbit coupling rest on a further run, with no atom moved. All the others leave it out.", "The hull is built from a list of measured and predicted phases of these elements, in the same method. Most of those were relaxed by a learned potential and then loosely by DFT, which in a few left the potential's cell as it was.", "In our tests the cohesive energies of 22 transition metals missed by 0.4 eV per atom on average, and a compound carries its elements' errors in proportion.", "The states at the Fermi level are averaged over about 0.1 eV.", "The formation energy is relative to ferromagnetic fcc Ni, grey Sn and rhombohedral Sb.", "Our list of phases has no other structure of this formula, so none was compared.", "r²SCAN puts grey tin, the reference for Sn, about 0.1 eV per atom too far below white tin, the metal (against the real difference in Mehl et al., arXiv:2010.07168). So a metal's formation energy can be about 0.1 eV too high for each Sn atom, as our fit to measured intermetallics also finds, with a wide scatter. That changes its energy above the hull only where elemental Sn is a competing phase."], "values": {"formation_energy_eV_per_atom": -0.254, "energy_above_hull_meV_per_atom": 0, "cohesive_energy_eV_per_atom": 4.03, "band_gap_eV": 0.0, "states_at_fermi_level_per_eV_per_atom": 0.51, "unenhanced_sommerfeld_coefficient_mJ_per_K2_per_mol_of_atoms": 1.19, "density_g_per_cm3": 8.74, "volume_Å3_per_atom": 17.0, "magnetic_order": "none", "formation_energy_with_spin_orbit_eV_per_atom": -0.25, "band_gap_with_spin_orbit_eV": 0.0, "states_at_fermi_level_with_spin_orbit_per_eV_per_atom": 0.51, "dimensions_of_bonding": 3, "is_polar": false, "nearest_neighbours_Å": {"Ni–Ni": 2.51, "Ni–Sb": 2.57, "Ni–Sn": 2.62}, "neighbours": {"Ni": "2 Ni at 2.51 and 2.54 Å, 3 Sb (2 at 2.57 and 1 at 2.59 Å) and 3 Sn (1 at 2.62 and 2 at 2.63 Å)", "Sn": "6 Ni (2 at 2.62 and 4 at 2.63 Å)", "Sb": "6 Ni (4 at 2.57 and 2 at 2.59 Å)"}, "shortest_distances_of_other_pairs_Å": {"Sn–Sn": 3.38, "Sn–Sb": 3.39, "Sb–Sb": 3.42}, "lowest_mixture_of_other_formulas": [{"formula": "Ni3Sn2Sb", "space_group": "Cmcm", "share_of_atoms": 0.75, "formation_energy_eV_per_atom": -0.244, "structure_is_by_analogy": true}, {"formula": "NiSb", "space_group": "P6_3/mmc", "share_of_atoms": 0.25, "formation_energy_eV_per_atom": -0.255, "structure_is_from": "the Materials Project"}], "energy_above_that_mixture_meV_per_atom": -7}, "structure": {"origin_choice": 2, "cell": {"a": 3.949, "b": 5.047, "c": 6.822}, "sites": [["Ni", "4e", 0.25, 0.5014, 0.2432], ["Sn", "2a", 0.25, 0.25, 0.5797], ["Sb", "2b", 0.25, 0.75, 0.9118]], "relaxed_in": "r²SCAN", "before_relaxation": {"source": "a guess, made by putting other elements into another crystal's structure, and relaxing or resizing it with learned potentials", "space_group": "Pmmn", "origin_choice": 2, "cell": {"a": 3.949, "b": 5.039, "c": 6.834}, "sites": [["Ni", "4e", 0.25, 0.5011, 0.2426], ["Sn", "2a", 0.25, 0.25, 0.5794], ["Sb", "2b", 0.25, 0.75, 0.9121]]}}, "notes_on_the_results": {"notes": ["The relaxed crystal is itself among the listed phases, one built by analogy with a form of Ni₂SnP.", "No lower state came from starting with parallel or opposed spins."]}, "run_times": {"relaxation_and_ground_state": ["The learned potential PET-OMat, first guess at the structure, which DFT may not use (8 atoms): 11 s on 4 vCPUs (Intel Xeon).", "r²SCAN single point, 10 runs (8 atoms): from 13 s (240 k-points, light settings) to 43 s (240 k-points, spin-polarised, light settings) on 4 vCPUs (Intel Xeon), summing to 4.6 min.", "r²SCAN single point, 2 runs (16 atoms, spin-polarised, light settings): 9 s (147 k-points) and 9 s (120 k-points) on 16 vCPUs (AMD EPYC).", "r²SCAN relaxation, 2 runs (8 atoms): 5 s (280 k-points, 5 steps) and 8 s (630 k-points, 3 steps) on 16 vCPUs (AMD EPYC).", "r²SCAN single point with band energies (8 atoms, 300 k-points, bands at 290 k-points): 13 s on 16 vCPUs (Intel Xeon).", "r²SCAN single point with density of states (8 atoms, 180 k-points, 1,440-point k-mesh for the density of states): 8 s on 16 vCPUs (AMD EPYC).", "r²SCAN+SOC single point with density of states (8 atoms, 180 k-points, 1,440-point k-mesh for the density of states): 25 s on 16 vCPUs (AMD EPYC).", "Together these used 40 vCPU-minutes."]}}